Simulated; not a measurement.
{"formula": "Ba2PdZn5", "space_group": "Cmcm", "property": "Bader charges", "method": {"name": "r²SCAN, with Bader's analysis of the density", "program": "our DFT code", "known_error": "In our tests on over 100 crystals, our DFT code's and VASP's mean charges of an element differed by 0.01 e in the median, and by about 0.3 e at most, in perchlorates, where our DFT code's match a calculation with all the electrons."}, "notes": ["Sites are numbered by element in the order of the structure's list, and are given only where an element's atoms differ by 0.05 e or more.", "A Bader charge is not an oxidation state: in a salt it's usually smaller, and in an alloy it also counts how the atoms share the space.", "Our own script averages the atoms' charges, and gives any maximum of the density on a bond between two like atoms of a non-metal or metalloid to those atoms.", "Electrons between the atoms, as in an electride, count as an atom's unless the density has a maximum there."], "values": {"mean_charges_e": {"Ba": 1.19, "Pd": -1.02, "Zn": -0.27}, "charges_of_unlike_sites_e": {"Ba1": 1.24, "Ba2": 1.13, "Zn1": -0.13, "Zn2": -0.34, "Zn3": -0.27}, "mean_basin_volumes_Å3": {"Ba": 26.4, "Pd": 29.5, "Zn": 20.5}}, "structure": {"cell": {"a": 4.727, "b": 16.764, "c": 9.338}, "sites": [["Ba", "4a", 0, 0, 0], ["Ba", "4c", 0, 0.1994, 0.25], ["Pd", "4c", 0, 0.5651, 0.25], ["Zn", "4c", 0, 0.4091, 0.25], ["Zn", "8f", 0, 0.1867, 0.6133], ["Zn", "8f", 0, 0.3446, 0.5103]], "relaxed_in": "r²SCAN", "starting_structure": "a calculated one from the Alexandria database"}, "ground_state": {"method": "r²SCAN", "program": "our DFT code", "energy_above_hull_meV_per_atom": 88, "magnetic_order": "none"}, "run_times": {"this_property": ["Our DFT code, r²SCAN single point with Bader charges (16 atoms, 270 k-points): 23 s on 16 vCPUs (AMD EPYC)."]}}